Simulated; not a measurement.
{"formula": "AsP5", "space_group": "Cm", "property": "band gap under pressure", "method": {"name": "r²SCAN+rVV10, from cells of slightly less and more volume with the shape and atoms relaxed, at 0 K", "program": "dft", "known_error": "In our tests of r²SCAN on nine mostly stiff crystals without moments, the gap's dE/d ln V was on average 1.0 eV from the measured one and its dE/dP 7 meV per GPa, though a soft crystal's error per GPa can be many times that."}, "notes": ["Its molecules, chains or layers are only weakly bound to one another, so the modulus, and any slope per GPa, is rough."], "caution": "The crystal's structure or ground state is in some doubt; see the notes after the results.", "structure": {"cell": {"a": 10.765, "b": 3.351, "c": 8.118, "beta": 121.87}, "sites": [["As", "2a", 0, 0, 0], ["P", "2a", 0.0369, 0, 0.4886], ["P", "2a", 0.2589, 0, 0.1387], ["P", "2a", 0.4263, 0, 0.7675], ["P", "2a", 0.6025, 0, 0.701], ["P", "2a", 0.7919, 0, 0.3449]], "relaxed_in": "r²SCAN+rVV10", "starting_structure": "a calculated one from the Alexandria database"}, "values": {"gap_slope_with_pressure_meV_per_GPa": -121, "gap_slope_with_log_volume_eV": 2.84, "least_direct_gap_slope_with_log_volume_eV": 2.63, "hydrostatic_bulk_modulus_GPa": 23.5}, "ground_state": {"method": "r²SCAN+rVV10", "program": "dft", "energy_above_hull_meV_per_atom": 30, "band_gap_eV": 0.39, "magnetic_order": "none"}, "notes_on_the_results": {"notes": ["With 1% less and more volume (steps of 0.01 in ln V), and the shape and atoms relaxed, the pressure changes by +0.25 and −0.22 GPa, which is a bulk modulus of 23.5 GPa. Each 1% of volume changes a by 0.56%, b by 0.03% and c by 0.60%, and the angles too.", "The r²SCAN+rVV10 gap changes by −27 meV when squeezed and by +30 meV when stretched, so dE/d ln V is 2.84 eV and dE/dP is −120.9 meV per GPa.", "The least direct gap changes by −24 meV when squeezed and by +28 meV when stretched, so its dE/d ln V is 2.63 eV and its dE/dP is −111.9 meV per GPa.", "The remaining notes are on the crystal's structure and ground state.", "In r²SCAN+rVV10, a gap as narrow as this crystal's is often half the real one, or less."]}, "run_times": {"this_property": ["r²SCAN+rVV10 relaxation in a fixed cell, 7 runs (6 atoms, 300 k-points): from 8 s (1 step) to 18 s (5 steps) on 16 vCPUs (AMD EPYC), summing to 91 s.", "r²SCAN+rVV10 single point with band energies, 3 runs (6 atoms, 200 k-points, bands at 66 k-points): 15 to 19 s each on 4 vCPUs (AMD EPYC), summing to 49 s.", "Together these used 28 vCPU-minutes."]}}